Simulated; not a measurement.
{"formula": "Cu2HgSiTe4", "space_group": "I-42m", "property": "point defect", "of": {"defect": "Cu on Hg's site"}, "method": {"name": "r²SCAN+rVV10 supercell at one k-point, searched from several starting structures in PBEsol, corrected for its size, and set against HSE06's band edges, with the energies of the states that are stable or nearly so from a larger supercell of 128 atoms", "program": "VASP 6.6.1, with our DFT code for the band edges and the permittivity, and pydefect 0.10.1 for the correction", "known_error": "This sort of defect wasn't checked systematically, but donors' levels deeper than 0.1 eV were 0.4 eV from measured ones on average, and anion vacancies' 0.6 eV; formation energies were 0.5 eV off for Schottky and Frenkel pairs, nearly all in halides, and a like calculation of neutral oxygen vacancies was 0.8 eV off; those tests had no larger supercell."}, "notes": ["Where Cu has a partly filled d or f shell, its levels are less sure, since r²SCAN misplaces such a shell.", "Only the nearest neighbours are listed, so longer bonds may be left out.", "The remaining notes are on the crystal's structure and ground state.", "The ground state's two gaps alone don't show whether spin–orbit coupling has inverted the bands.", "r²SCAN+rVV10 puts Cu's and Ag's filled d levels too high, so such a compound's gap is typically 0.6 to 1.1 eV too narrow, and can close.", "With spin–orbit coupling a gap in r²SCAN+rVV10 is usually too narrow, unless the bands are inverted, so it needn't be nearer the real one than the gap without."], "caution": "Some of these results are doubtful; see the notes after them.", "structure": {"cell": {"a": 6.116, "c": 11.78}, "sites": [["Cu", "4d", 0, 0.5, 0.25], ["Hg", "2a", 0, 0, 0], ["Si", "2b", 0, 0, 0.5], ["Te", "8i", 0.2295, 0.2295, 0.3646]], "relaxed_in": "r²SCAN+rVV10", "starting_structure": "a calculated one from the Materials Project"}, "values": {"host_band_gap_eV": 0.84, "stable_charges": [0, -1], "transition_levels": [{"charges": "0/-1", "above_valence_band_eV": 0.02, "below_conduction_band_eV": 0.82, "kind": "shallow acceptor"}], "formation_energy_with_fermi_level_at_valence_band_top_eV": {"0": 0.51, "-1": 0.53}, "formation_energy_with_fermi_level_in_mid_gap_eV": 0.11, "growth_for_these_energies": {"favours_the_defect": "most", "chemical_potentials_from_elements_at_0_K_eV": {"Cu": -0.08, "Hg": -0.18}, "in_equilibrium_with": ["solid Cu₃SiTe₄ from Alexandria"]}, "opposite_growth": {"chemical_potentials_from_elements_at_0_K_eV": {"Cu": -0.08, "Hg": -0.18}, "in_equilibrium_with": ["solid Cu₄Si from our own calculations", "solid HgTe from the Materials Project", "solid Hg₂SiTe₄ (structure by analogy)"], "adds_to_formation_energy_eV": 0.01}}, "ground_state": {"method": "r²SCAN+rVV10", "program": "our DFT code", "energy_above_hull_meV_per_atom": 0, "magnetic_order": "none"}, "notes_on_the_results": {"notes": ["Charges from +1 to −3 were calculated, in a supercell of 48 atoms whose images lie 11.3 Å apart. There, at one mean-value k-point, away from Γ, VASP relaxed 18 defect structures with PBEsol, and then, with r²SCAN+rVV10, the best at each charge that the defect held. A relaxation stops, often at its first step in the second functional, once it is predicted to gain under 4 meV more in the first or 8 meV in the second, and that gain is counted. One that runs out of steps may have up to 50 meV left. The size correction (after Kumagai and Oba) uses a static permittivity of 13.5 to 16.0 by axis, from our DFT code's perturbation theory with r²SCAN. That functional gives this crystal a direct gap of only 0.36 eV, so the permittivity is a rough one, from a coarse k-mesh that avoids the points of high symmetry.", "Aligned by the mean electrostatic potential, HSE06's valence-band top lies 0.41 eV below r²SCAN+rVV10's, and its conduction-band bottom 0.14 eV above r²SCAN+rVV10's, whose gap is 0.30 eV with the supercell's settings. These values leave out spin–orbit coupling, which narrows the ground state's gap by 0.16 eV. Unless it is said below, a deep level stays put while those edges move, so its depth changes by that edge's shift.", "With r²SCAN+rVV10, VASP also relaxed the states that are stable or nearly so in a larger supercell, of 128 atoms whose images lie 17.0 Å apart, and corrected them likewise. That changed their energies by 0.00 eV at −1. The results include those changes, while the structures and any other state's energy are the first cell's. Counting from the valence-band top, the first cell alone gave (0/−1) shallow, about 0.024 eV from the valence-band top by a hydrogen-like model.", "The level (0/−1) is shallow: no deeper state of its hole was found by a search that began in PBEsol, and a hydrogen-like model with a calculated band mass of 0.4 free-electron masses binds it by roughly 0.024 eV.", "At a charge of −1, it has 4 Te at 2.61 Å, where Hg had 4 Te at 2.83 Å.", "With the Fermi level less than 0.31 eV below the conduction-band bottom its energy is below zero, so it would form until it had pushed the Fermi level back."]}, "run_times": {"this_property": ["Our DFT code, r²SCAN single point, 2 runs (8 atoms): 7 s (75 k-points) and 16 s (200 k-points) on 4 vCPUs (AMD EPYC).", "Our DFT code, r²SCAN single point with band energies, 4 runs (8 atoms, 5×5×5 k-mesh): from 11 s (bands at 3 k-points) to 19 s (bands at 70 k-points) on 4 vCPUs (AMD EPYC), summing to 55 s.", "Our DFT code, HSE06 single point with band energies (8 atoms, 75 k-points, bands at 2 k-points): 59 s on 16 vCPUs (AMD EPYC).", "Our DFT code, HSE06 single point (8 atoms, 75 k-points): 40 s on 16 vCPUs (AMD EPYC).", "Our DFT code, r²SCAN DFPT permittivity and Born charges with their ground state (8 atoms, 75 k-points): 3.9 min on 16 vCPUs (AMD EPYC).", "Our DFT code, r²SCAN DFPT Γ-point phonons with their ground state (8 atoms, 75 k-points): 12 min on 16 vCPUs (AMD EPYC).", "pydefect, finite-size charge corrections, 18 runs: 2 to 4 s each on 4 vCPUs (AMD EPYC), summing to 52 s.", "Its runs, timed or not, include those on the perfect crystal, and any on an element, but not those behind its hull of competing phases."]}}